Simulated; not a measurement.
{"subject": "Segregation of W in place of Al to the coincidence interface of Al3Sc(111) with N-terminated wurtzite AlN(000-1)", "series": ["Guests in place of Al at the coincidence interface of Al3Sc(111) with N-terminated wurtzite AlN(000-1), in which the guest changes", "W in place of Al at the interfaces of Al3Sc (L12), in which the other material or the faces that meet changes"], "method": "Plane-wave PAW r²SCAN, at a cutoff of 510 eV, with no spin–orbit coupling, zero-point energy or entropy. The periodic cell has 212 sites and one guest for every 1.16 nm² of the interface, 11.6 Å from its images. Its size is fixed, and its second interface, whose atoms are held, is 16.5 Å away across the Al3Sc. The learned potential PET-MAD proposed forms at the interface from 85 starts. r²SCAN relaxed 8 of those forms, mostly the likeliest to be lowest. The perfect crystal, in a cell of 108 sites, was searched likewise. Throughout, the perfect crystal included, the guest replaces one Al atom. It may prefer another sort of site, which isn't compared here. A guest beside a vacancy wasn't tried, and a large one may lie lower there. Nor was it tried on the sites of the AlN or inside that, where it may lie lower. Relaxations ran to 0.015 eV/Å, looser than the program's default, on 4 k-points with a Gaussian smearing of 0.25 eV. Each energy is a single point on 20 k-points, at a smearing of 0.15 eV, with a search for lower electronic states, extrapolated to no smearing. In those the program solves a few k-points and interpolates to the rest, which isn't its default, and the search's trials take a coarser mesh. The other cells' meshes are about as dense. The other methods are such single points on r²SCAN's lowest structures, scaled to their own volume of Al3Sc: PBEsol (480 eV, lengths × 0.9961) and RPBE (480 eV, lengths × 1.0128). Neighbours are an element's atoms up to 1.25 times as far as its nearest. A Bader charge is left out where the program warned that the basins are ill-defined. A segregation energy is a form's energy less that of the guest's lowest form in the perfect crystal, so a negative one means that the interface binds it. Whether the guest would dissolve or precipitate isn't tested.", "known_errors": "In our tests on 6 cases at interfaces, twice the area moved the lowest segregation energy by 0.04 eV on average (8% of the mean size, and at most 0.11 eV), and the change in the work of separation by 0.07 eV on average (8% of the mean size, and at most 0.18 eV). Harder searches on other potentials found a form over 0.05 eV lower, in the bulk or at the interface, in none of 20 random cases, and on the faces in 4 of 20. None of those tests had a compound wire or SiO2. ", "lab_check": "Too few measurements could be compared to pass or fail our segregation energies at interfaces. Against the only one, a loosely measured enthalpy at Al's interface with Al₂O₃, r²SCAN bound the guest too weakly, by 57% of the measured size.", "clean_interface": {"method": "r²SCAN", "surface_cells_of_wire_and_partner": [4, 13], "angle_between_their_shortest_lattice_vectors_deg": 13.9, "wire_strain_percent": 0, "partner_principal_strains_percent": [3.2, 3.2], "wire_thickness_A": 16.5, "partner_thickness_A": 10.2, "wire_atoms_in_a_full_layer": 16, "wire_atoms_added_at_the_interface": 12, "wires_outer_layers": [{"atoms": 13, "spacing_from_the_partners_first_layer_A": 1.99}], "pairs_across_the_interface": {"Al-Al": {"shortest_A": 2.93}, "Al-N": {"shortest_A": 1.93, "within_2.3_A": {"pairs_per_nm2": 7.8, "mean_A": 1.95}}, "Sc-Al": {"shortest_A": 3.04, "within_3.49_A": {"pairs_per_nm2": 10.4, "mean_A": 3.22}}, "Sc-N": {"shortest_A": 2.09, "within_2.89_A": {"pairs_per_nm2": 3.5, "mean_A": 2.11}}}, "work_of_separation_J_m2": 3.52, "parted_face": "The faces keep the interface's own arrangement or number of atoms, so they aren't both perfect.", "work_of_adhesion_against_a_perfect_face_J_m2": 3.15, "work_of_parting_one_layer_within_the_wire_J_m2": 1.97, "found_by": "learned potentials' searches over translations and the number of the wire's formula units, with the lowest forms relaxed in r²SCAN. The orientation and termination were chosen, and the interface was kept sharp.", "antisites": "Unlike atoms of the wire have changed places beside the clean interface, so some may lie on the other element's sites. Sites here are named by their atoms in the clean cell. So a guest or vacancy in such an atom's place is really on the other sublattice, and its binding includes that antisite's removal, while the other element in its place restores the crystal's order."}, "in_the_perfect_crystal": [{"form": "in place of Al", "r²SCAN": {"site_without_the_guest": {"neighbours": "4 Sc at a mean 2.89 Å and 8 Al at a mean 2.89 Å", "Voronoi_volume_A3": 17.1}, "guest_to_neighbours_A": {"Al": [2.79, 2.79, 2.79, 2.79, 2.8, 2.8, 2.8, 2.8], "Sc": [2.92, 2.92, 2.92, 2.92]}, "guest_Voronoi_volume_A3": 16.1, "largest_move_of_the_host_A": 0.1, "guest_Bader_charge_e": -2.03}}], "at_the_interface": [{"form": "in place of Al, 3.2 Å from the plane", "such_places_per_nm2": 0.86, "r²SCAN": {"site_without_the_guest": {"neighbours": "9 Al at a mean 2.92 Å and 3 Sc at a mean 2.92 Å", "Voronoi_volume_A3": 17.4}, "guest_to_neighbours_A": {"Al": [2.57, 2.66, 2.77, 2.8, 2.82, 2.83, 2.96, 3.01, 3.04], "Sc": [2.85, 3.07, 3.18]}, "guest_Voronoi_volume_A3": 16.6, "largest_move_of_the_host_A": 0.61, "guest_Bader_charge_e": -2.35, "segregation_energy_eV": -1.13}}, {"form": "in place of Al, 3.2 Å from the plane", "such_places_per_nm2": 0.86, "r²SCAN": {"site_without_the_guest": {"neighbours": "9 Al at a mean 2.92 Å and 3 Sc at a mean 2.92 Å", "Voronoi_volume_A3": 17.4}, "guest_off_that_site_A": 0.31, "guest_to_neighbours_A": {"Al": [2.57, 2.67, 2.77, 2.8, 2.83, 2.83, 2.95, 3.02, 3.04], "Sc": [2.85, 3.07, 3.18]}, "guest_Voronoi_volume_A3": 16.6, "largest_move_of_the_host_A": 0.62, "guest_Bader_charge_e": -2.34, "segregation_energy_eV": -1.13}}, {"form": "in place of Al, 3.2 Å from the plane", "such_places_per_nm2": 0.86, "r²SCAN": {"site_without_the_guest": {"neighbours": "9 Al at a mean 2.92 Å and 3 Sc at a mean 2.91 Å", "Voronoi_volume_A3": 17.4}, "guest_off_that_site_A": 0.31, "guest_to_neighbours_A": {"Al": [2.57, 2.67, 2.77, 2.82, 2.83, 2.83, 2.96, 3.01, 3.04], "Sc": [2.84, 3.07, 3.18]}, "guest_Voronoi_volume_A3": 16.6, "largest_move_of_the_host_A": 0.62, "guest_Bader_charge_e": -2.34, "segregation_energy_eV": -1.12}}, {"form": "off its site, 4.0 Å from the plane, with one Al site left empty 2.9 Å away", "such_places_per_nm2": 0.86, "r²SCAN": {"site_without_the_guest": {"neighbours": "7 Al at a mean 2.89 Å and 3 Sc at a mean 2.87 Å", "Voronoi_volume_A3": 18.3}, "guest_off_that_site_A": 2.87, "guest_to_neighbours_A": {"Al": [2.52, 2.53, 2.54, 2.65, 2.66, 2.69, 2.75, 2.76], "Sc": [2.71]}, "guest_Voronoi_volume_A3": 15.0, "largest_move_of_the_host_A": 0.75, "guest_Bader_charge_e": -4.21, "segregation_energy_eV": -0.53}}, {"form": "off its site, 4.0 Å from the plane, with one Al site left empty 2.9 Å away", "such_places_per_nm2": 0.86, "r²SCAN": {"site_without_the_guest": {"neighbours": "7 Al at a mean 2.88 Å and 3 Sc at a mean 2.87 Å", "Voronoi_volume_A3": 18.3}, "guest_off_that_site_A": 2.86, "guest_to_neighbours_A": {"Al": [2.52, 2.53, 2.54, 2.65, 2.66, 2.69, 2.75, 2.76], "Sc": [2.71]}, "guest_Voronoi_volume_A3": 15.0, "largest_move_of_the_host_A": 0.74, "guest_Bader_charge_e": -4.21, "segregation_energy_eV": -0.5}}, {"form": "off its site, 4.0 Å from the plane, with one Al site left empty 2.9 Å away", "such_places_per_nm2": 0.86, "r²SCAN": {"site_without_the_guest": {"neighbours": "7 Al at a mean 2.88 Å and 3 Sc at a mean 2.87 Å", "Voronoi_volume_A3": 18.3}, "guest_off_that_site_A": 2.87, "guest_to_neighbours_A": {"Al": [2.52, 2.53, 2.54, 2.65, 2.66, 2.69, 2.75, 2.75], "Sc": [2.72]}, "guest_Voronoi_volume_A3": 15.0, "largest_move_of_the_host_A": 0.72, "guest_Bader_charge_e": -4.21, "segregation_energy_eV": -0.47}}, {"form": "in place of Al, 3.3 Å from the plane (the tightest site)", "such_places_per_nm2": 0.86, "r²SCAN": {"site_without_the_guest": {"neighbours": "8 Al at a mean 2.92 Å and 4 Sc at a mean 2.89 Å", "Voronoi_volume_A3": 17.3}, "guest_to_neighbours_A": {"Al": [2.72, 2.76, 2.81, 2.83, 2.85, 2.87, 2.9, 2.9], "Sc": [2.83, 2.84, 2.97, 3.01]}, "guest_Voronoi_volume_A3": 16.4, "largest_move_of_the_host_A": 0.17, "guest_Bader_charge_e": -1.85, "segregation_energy_eV": -0.25}}, {"form": "in place of Al, 1.0 Å from the plane (the roomiest site)", "such_places_per_nm2": 0.86, "r²SCAN": {"site_without_the_guest": {"neighbours": "1 N at a mean 1.95 Å and 8 Al at a mean 3.03 Å", "Voronoi_volume_A3": 18.8}, "guest_off_that_site_A": 0.41, "guest_to_neighbours_A": {"N": [2.21], "Al": [2.58, 2.7, 2.73, 2.74, 2.92, 3.08], "Sc": [2.95, 3.16, 3.32, 3.59]}, "guest_Voronoi_volume_A3": 17.0, "largest_move_of_the_host_A": 0.22, "guest_Bader_charge_e": -2.05, "segregation_energy_eV": 0.16}}], "lowest_form": {"segregation_energy_eV": {"r²SCAN": -1.13, "PBEsol": -1.04, "RPBE": -0.94}, "agreement": "The methods agree on the sign. In r²SCAN, PBEsol and RPBE the interface binds the guest. They span 0.19 eV, or 17% of the largest."}, "cohesion": {"method": "The cell is parted between its two materials by 13 Å of vacuum, with a dipole correction, and relaxed. The change in the work of separation is the guest's energy on the faces less that in its lowest form at the interface (Rice and Wang's measure), so a positive one strengthens it and a negative one embrittles it. This is ideal brittle parting, with no plasticity, and it matters only as far as the guest gathers there. r²SCAN relaxed 7 of the potential's forms on the faces. The two materials stay joined at the cell's second interface.", "lab_check": "This sort missed its lab check, of the sign of a guest's effect on adhesion. With the guest in the lowest form that counted on either face, r²SCAN (in some cases r²SCAN+rVV10) had the right sign in 12 of 13 cases where it lowers a measured adhesion, and in 6 of 11 where it raises one (3 of 11 before we found values on oxides' faces unsound, and stopped counting them). With the guest kept on the wire's face those were 9 of 13 and 9 of 11. Most of the measurements are loose, and a bare face can be far more reactive than a real one.", "doubts": ["Some of these results are doubtful; see the notes after them."], "with_the_guest_on_the_face_of_the_wire": {"form": "in place of Al, 2.4 Å beneath the outermost plane of the face of Al3Sc", "r²SCAN": {"site_without_the_guest": {"neighbours": "8 Al at a mean 2.87 Å and 3 Sc at a mean 2.94 Å", "Voronoi_volume_A3": 18.5}, "guest_to_neighbours_A": {"Al": [2.66, 2.7, 2.7, 2.77, 2.82, 2.84, 2.9, 2.9], "Sc": [2.92, 2.94, 2.98]}, "guest_Voronoi_volume_A3": 17.2, "largest_move_of_the_host_A": 0.21, "guest_Bader_charge_e": -2.39, "change_in_work_function_eV": -0.1, "segregation_energy_eV": -0.32}, "change_in_work_of_separation_eV_per_guest": {"r²SCAN": 0.81, "PBEsol": 0.78, "RPBE": 0.73}, "at_this_coverage": {"r²SCAN": {"J_m2": 0.11, "percent_of_the_clean_work": 3.2}}, "agreement": "The methods agree on the sign. In r²SCAN, PBEsol and RPBE it raises the work of this parting, which may not be the easiest. They span 0.08 eV, or 10% of the largest."}, "with_the_guest_on_the_face_of_the_other_material": "No form there counted, so there's no value, though that parting may be the easier one.", "notes_on_the_results": {"doubts": ["In r²SCAN, PBEsol and RPBE, on the faces, the cell without the guest is magnetic, and the guest can change its moments.", "The clean Al3Sc parts more easily within itself, so this isn't where the joint would break, and its own atoms may also gain by staying on the other face.", "So its faces are metastable, and the value of a guest that disturbs them is unsure by up to about 0.4 eV."]}}, "structure": {"about": "The lowest form at the interface, relaxed in r²SCAN, in Å, from the guest outwards. The interface is normal to z.", "cell": [[11.558, 0.0, 0.0], [-5.779, 10.01, 0.0], [0.436, -1.821, 26.687]], "atoms": "W 0.00 0.00 0.00; Al 1.53 -0.49 2.01; Al -0.55 1.77 1.91; Al 1.35 2.37 -0.50; Al -1.70 -1.06 1.96; Al 1.38 -2.46 -0.18; Al -1.29 -2.51 -0.24; Sc -2.83 0.01 -0.33; Al -1.42 2.57 -0.40; Al -1.31 -0.93 -2.55; Al 1.43 -0.91 -2.52; Sc 3.05 -0.16 -0.29; Sc 0.02 1.56 -2.77; N 1.47 -0.51 3.91; Sc 2.66 2.72 1.87; Al -2.83 1.63 -2.73; N -0.74 1.79 3.86; Al 2.95 1.56 -2.75; Al 0.08 -3.44 -2.65; N -1.63 -1.23 3.88; Al 0.79 -3.93 2.02; Al -4.15 0.98 2.04; Al 1.03 1.31 4.44; Al 0.13 -1.79 4.45; Al -2.09 0.55 4.45; Al -4.25 2.51 -0.35; Al 3.42 -3.00 1.97; Al 4.37 2.36 -0.37; Al 4.59 0.54 2.04; Al 1.46 4.06 -2.74; Al -2.55 -4.02 1.89; Al -1.35 4.12 -2.72; Al -4.23 -0.96 -2.74; Sc -3.00 3.78 1.94; Sc -2.76 -3.48 -2.72; Sc 2.96 -3.36 -2.70; N 2.35 2.60 3.94; Al 4.44 -0.94 -2.71; Sc 0.08 -1.76 -5.01; Al -1.38 0.73 -5.09; N 0.57 -3.58 3.90; Al 1.53 0.74 -5.08; Al 4.67 -2.69 -0.34; Al 2.75 4.69 -0.37; Al 3.25 -1.01 4.45; N -3.87 1.04 3.99; Al -5.65 -0.14 -0.37; Al -2.73 5.02 -0.47; Al -1.16 3.61 4.41; Al -2.99 -2.51 4.41; N 3.67 -2.80 3.91; Al 0.08 3.24 -5.11; N 4.56 0.28 3.98; Al -2.81 -1.77 -5.08; Al 2.97 -1.76 -5.08; N -2.52 -4.31 3.85; Al 4.13 2.08 4.48; N -2.97 4.09 4.02; Sc -5.70 1.57 -2.71; Al 2.36 -4.11 4.46; Al 1.89 4.42 4.39; Al -4.26 4.11 -2.73; N 1.02 1.30 6.34; N 0.13 -1.78 6.37; Al -0.77 -4.84 4.46; Sc -2.81 3.24 -5.12; Al -4.26 0.74 -5.10; N -2.09 0.55 6.35; Sc 2.98 3.24 -5.12; Al -1.35 -4.27 -5.09; Al 4.42 0.75 -5.09; Al 1.53 -4.26 -5.08; Al -4.33 2.83 4.51; Al -5.22 -0.22 4.50; Al -5.90 3.21 2.04; Sc 6.52 -1.80 1.90; Al 1.47 -0.48 6.88; Al -0.75 1.82 6.90; Al -1.66 -1.24 6.88; N 3.24 -1.01 6.36; Al 5.88 -3.48 -2.73; N -1.17 3.61 6.33; N -2.98 -2.53 6.32; Al 0.08 -0.10 -7.44; Sc -5.84 4.89 -0.31; Al 2.34 2.61 6.88; Al 5.45 -3.33 4.41; Al 0.57 -3.57 6.94; N 4.11 2.08 6.38; Al 7.36 -2.79 -0.48; Sc 5.88 -5.08 1.58; N 1.90 4.41 6.31; N 2.34 -4.08 6.39; Sc 5.86 -1.76 -5.10; Al -1.36 2.41 -7.48; Al 4.41 -4.26 -5.10; Sc -2.81 -0.10 -7.47; Al -3.87 1.05 6.91; Al 1.53 2.41 -7.47; Al -1.35 -2.60 -7.44; Al 1.54 -2.59 -7.44; N -6.10 3.38 4.00; Sc 2.98 -0.08 -7.46; N -0.77 -4.83 6.39; N 6.77 -2.01 3.97; N -4.33 2.84 6.40; N -5.22 -0.23 6.40; Al 4.56 0.28 6.91; Al -5.69 3.24 -5.09; Al 3.70 -2.80 6.88; Al -2.56 -4.32 6.87; Al -2.97 4.11 6.86; N 5.91 -5.10 3.76; Al -7.17 4.04 -2.72; N 1.48 -0.47 8.78; Al -4.24 2.41 -7.47; Sc 0.09 4.91 -7.48; N 5.46 -3.33 6.33; Al 4.43 2.41 -7.47; N -0.77 1.82 8.80; N -1.67 -1.22 8.78; Al 4.42 -2.59 -7.46; Al -2.79 4.92 -7.47; Al 2.98 4.91 -7.47; Al 0.10 -1.66 9.29; N 2.34 2.60 8.79; Al 1.02 1.32 9.35; Al 5.87 -0.09 -7.47; N 0.57 -3.56 8.93; Al -2.12 0.57 9.38; N -3.88 1.05 8.81; Al -6.11 3.35 6.89; Al 6.79 -2.04 6.87; Al 7.31 -4.27 -5.10; N 4.56 0.27 8.81; Sc 0.07 1.58 -9.82; N 3.72 -2.80 8.79; Al 3.25 -1.02 9.35; Al -1.36 -0.95 -9.82; Al 1.54 -0.91 -9.81; Al -1.21 3.61 9.35; N -2.58 -4.32 8.77; Al -2.99 -2.52 9.34; N -2.97 4.10 8.77; N -4.76 -2.03 8.79; Al -2.80 1.55 -9.85; Al 0.12 -3.44 -9.82; Al 5.91 -5.11 6.89; Al 4.10 2.05 9.37; Al 2.98 1.58 -9.87; Al 2.45 -4.12 9.28; Al -0.85 -4.92 9.28; Sc -5.68 4.90 -7.47; Al -4.34 2.85 9.34; Al -5.22 -0.24 9.33; Al -1.34 4.08 -9.86; Al 7.32 -2.61 -7.46; Sc -2.78 -3.46 -9.82; Al 1.53 4.08 -9.86; Al -4.24 -0.94 -9.87; Sc 3.01 -3.41 -9.81; Al 4.42 -0.91 -9.85; N -6.13 3.34 8.79; N 0.12 -1.73 11.19; Al 5.49 -3.31 9.37; N 1.01 1.30 11.25; Sc -5.68 1.57 -9.82; Al -4.22 4.08 -9.88; N -2.13 0.58 11.31; Al 0.56 -3.57 11.13; N 3.25 -1.05 11.24; N 5.90 -5.11 8.80; N -1.22 3.62 11.25; N -2.97 -2.50 11.23; Al 1.49 -0.50 11.85; Al 5.88 -3.44 -9.86; Al -0.75 1.83 11.84; Al -1.65 -1.23 11.86; N 2.37 -4.10 11.19; N 4.09 2.04 11.30; N -0.81 -4.86 11.19; Sc 0.11 -1.77 -12.11; Al -1.35 0.69 -12.20; Al 1.51 0.76 -12.22; Al 2.32 2.60 11.84; N -5.22 -0.23 11.23; N -4.38 2.86 11.24; Al -3.95 1.07 11.84; Al -2.78 -1.82 -12.23; Al 2.96 -1.73 -12.20; Al 4.58 0.22 11.85; Al 0.10 3.23 -12.29; Al 3.69 -2.83 11.87; Al -7.10 4.08 -9.86; Al -2.55 -4.29 11.84; Al -3.03 4.11 11.84; Sc -2.75 3.20 -12.20; Al -4.73 -1.98 11.85; Sc 3.02 3.29 -12.20; Al -4.26 0.70 -12.26; N 5.50 -3.31 11.31; Al 4.43 0.79 -12.26; Al 7.67 -5.62 9.35; Sc 5.84 -1.76 -12.20; Al -1.34 5.76 -12.30; Al 1.57 5.74 -12.30; Al -6.14 3.37 11.86; Al -5.61 3.23 -12.27; Al -4.18 5.77 -12.23; Al 5.90 -5.13 11.84; N 7.68 -5.61 11.25; Al -7.06 5.75 -12.20"}, "run_times": ["relaxations with the learned potential PET-MAD, which propose the guest's sites, 3 runs (108 to 212 atoms): 112 to 780 s each on 16 vCPUs (AMD EPYC, Intel Xeon).", "r²SCAN relaxation, 17 runs (108 to 212 atoms): 79 to 1,038 s each on 8 vCPUs (AMD EPYC, Intel Xeon).", "r²SCAN single point, with a search for lower electronic states, in the DFT code, 2 runs (108 atoms): 355 to 360 s each on 8 vCPUs (AMD EPYC).", "PBEsol stresses of the perfect crystal, for its lattice, in the DFT code (4 atoms): 5 s on 16 vCPUs (AMD EPYC).", "PBEsol single point, with a search for lower electronic states, in the DFT code, 2 runs (108 atoms): 137 to 464 s each on 8 vCPUs (AMD EPYC, Intel Xeon).", "RPBE stresses of the perfect crystal, for its lattice, in the DFT code (4 atoms): 5 s on 16 vCPUs (AMD EPYC).", "RPBE single point, with a search for lower electronic states, in the DFT code, 2 runs (108 atoms): 166 to 355 s each on 8 vCPUs (AMD EPYC, Intel Xeon).", "r²SCAN single point, with a search for lower electronic states, in the DFT code, 5 runs (212 atoms): 36 to 144 s each on one H100.", "r²SCAN single point, with a search for lower electronic states, in the DFT code, 8 runs (212 atoms): 651 to 2,477 s each on 16 vCPUs (AMD EPYC, Intel Xeon, Intel Xeon 6975P-C, Intel Xeon Platinum 8259CL).", "PBEsol single point, with a search for lower electronic states, in the DFT code, 5 runs (212 atoms): 25 to 95 s each on one H100.", "RPBE single point, with a search for lower electronic states, in the DFT code, 5 runs (212 atoms): 24 to 114 s each on one H100.", "r²SCAN relaxation, 7 runs (212 atoms): 30 to 42 s each on one H100.", "r²SCAN relaxation, 4 runs (212 atoms): 961 to 1,345 s each on 16 vCPUs (AMD EPYC, AMD EPYC 9755, Intel Xeon 6975P-C)."]}